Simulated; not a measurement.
{"formula": "Li2La3Pb4", "space_group": "C2/m", "property": "Bader charges", "method": {"name": "r²SCAN, with Bader's analysis of the density", "program": "our DFT code", "known_error": "In our tests on over 100 crystals, our DFT code's and VASP's mean charges of an element differed by 0.01 e in the median, and by about 0.3 e at most, in perchlorates, where our DFT code's match a calculation with all the electrons."}, "notes": ["Sites are numbered by element in the order of the structure's list, and are given only where an element's atoms differ by 0.05 e or more.", "A Bader charge is not an oxidation state: in a salt it's usually smaller, and in an alloy it also counts how the atoms share the space.", "Our own script averages the atoms' charges, and gives any maximum of the density on a bond between two like atoms of a non-metal or metalloid to those atoms.", "Electrons between the atoms, as in an electride, count as an atom's unless the density has a maximum there.", "The values leave out spin–orbit coupling."], "structure": {"cell": {"a": 12.098, "b": 4.787, "c": 9.266, "beta": 106.92}, "sites": [["Li", "4i", 0.3138, 0, 0.6343], ["La", "2a", 0, 0, 0], ["La", "4i", 0.3692, 0, 0.3122], ["Pb", "4i", 0.0791, 0, 0.3895], ["Pb", "4i", 0.2966, 0, 0.9255]], "relaxed_in": "r²SCAN", "starting_structure": "a calculated one from the Open Quantum Materials Database"}, "values": {"mean_charges_e": {"Li": 0.84, "La": 1.37, "Pb": -1.45}, "charges_of_unlike_sites_e": {"La1": 1.4, "La2": 1.35, "Pb1": -1.71, "Pb2": -1.18}, "mean_basin_volumes_Å3": {"Li": 3.8, "La": 26.7, "Pb": 42.3}}, "ground_state": {"method": "r²SCAN", "program": "our DFT code", "energy_above_hull_meV_per_atom": 17, "magnetic_order": "none"}, "run_times": {"this_property": ["Our DFT code, r²SCAN single point with Bader charges (9 atoms, 392 k-points): 7 s on 16 vCPUs (AMD EPYC)."]}}